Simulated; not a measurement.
{"formula": "Ba2CaTeO6", "space_group": "Fm-3m", "property": "infrared spectrum", "method": {"name": "r²SCAN, from the harmonic vibrations at Γ and the Born charges", "program": "dft", "known_error": "In our tests of r²SCAN on 200 measured infrared and Raman lines of 41 crystals, half of the frequencies were within 1.6% and nine in ten within 7%, soft ones worst, but no intensity was compared with a measurement."}, "notes": ["By symmetry, the optical modes are A1g + Eg + 2T2g, seen in Raman spectra alone; 4T1u, seen in infrared spectra alone; and T1g + T2u, seen in neither.", "The lines are at their harmonic, transverse frequencies. Stability away from Γ wasn't calculated. Intensities are areas, averaged over directions and for a mole of the formula as it's written. A relative one has the largest as 100, and is null where symmetry forbids the line. Only the main shares of the kinetic energy are given. A line with no motion named may still stretch bonds.", "The values leave out spin–orbit coupling.", "The remaining notes are on the crystal's structure and ground state.", "The gap in r²SCAN is typically 20 to 30% too narrow, by our tests."], "structure": {"cell": {"a": 8.409}, "sites": [["Ba", "8c", 0.25, 0.25, 0.25], ["Ca", "4a", 0, 0, 0], ["Te", "4b", 0.5, 0.5, 0.5], ["O", "24e", 0.2705, 0, 0]], "relaxed_in": "r²SCAN", "starting_structure": "a calculated one from the Materials Project"}, "values": {"infrared_active_lines": 4, "strongest_line_cm-1": 650, "its_intensity_km_per_mol": 2567, "total_intensity_km_per_mol": 6873, "highest_polar_longitudinal_frequency_cm-1": 731, "lines": [{"frequency_cm-1": 36, "symmetry": "T1g", "relative_intensity": null, "raman_active": false, "kinetic_energy": "O 100%", "motion": "turns TeO₆ groups"}, {"frequency_cm-1": 102, "symmetry": "T2g", "relative_intensity": null, "raman_active": true, "kinetic_energy": "Ba 100%"}, {"frequency_cm-1": 114, "symmetry": "T1u", "relative_intensity": 38, "raman_active": false, "kinetic_energy": "Ba 48%, O 24%, Te 24%"}, {"frequency_cm-1": 256, "symmetry": "T2u", "relative_intensity": null, "raman_active": false, "kinetic_energy": "O 100%", "motion": "bends TeO₆ groups"}, {"frequency_cm-1": 265, "symmetry": "T1u", "relative_intensity": 67, "raman_active": false, "kinetic_energy": "Ca 80%, O 19%"}, {"frequency_cm-1": 373, "symmetry": "T1u", "relative_intensity": 62, "raman_active": false, "kinetic_energy": "O 47%, Te 43%", "motion": "bends TeO₆ groups"}, {"frequency_cm-1": 394, "symmetry": "T2g", "relative_intensity": null, "raman_active": true, "kinetic_energy": "O 100%", "motion": "bends TeO₆ groups"}, {"frequency_cm-1": 597, "symmetry": "Eg", "relative_intensity": null, "raman_active": true, "kinetic_energy": "O 100%", "motion": "stretches Te–O antisymmetrically"}, {"frequency_cm-1": 650, "symmetry": "T1u", "relative_intensity": 100, "raman_active": false, "kinetic_energy": "O 91%", "motion": "stretches Te–O antisymmetrically"}, {"frequency_cm-1": 745, "symmetry": "A1g", "relative_intensity": null, "raman_active": true, "kinetic_energy": "O 100%", "motion": "stretches Te–O symmetrically"}]}, "measured": ["The measured highest Raman-active phonon that isn't an LO mode is 748 cm⁻¹, by Raman scattering (Liegeois-Duyckaerts and Tarte, Spectrochimica Acta Part A, 1974).", "A measured frequency includes anharmonicity, which a harmonic one leaves out, and a mode that the measurement doesn't see can lie higher."], "ground_state": {"method": "r²SCAN", "program": "dft", "energy_above_hull_meV_per_atom": 0, "magnetic_order": "none"}, "notes_on_the_results": {"notes": ["The Born charges, as means over directions and each element's atoms, are 2.72 for Ba, 2.79 for Ca, 4.86 for Te and −2.18 for O. A flat surface's strongest phonon polariton, at which the permittivity is −1, lies at 711 cm⁻¹."]}, "run_times": {"this_property": ["r²SCAN DFPT Γ-point phonons, permittivity and Born charges with their ground state (10 atoms, 4×4×4 k-mesh, 4×4×4 k-mesh for the density and further k-points of its own for the field's response): 63 s on 4 vCPUs (Intel Xeon Platinum 8488C)."]}}